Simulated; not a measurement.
{"film": "amorphous La₂Hf₂O₇", "guest": "Sn", "method": "Plane-wave PAW DFT in our DFT code, at Γ, in fixed periodic cells with one added atom of the guest. Many starts were proposed by a learned potential, and r²SCAN found every structure here, with a cutoff of 330 eV, coarse grids and a held total spin. Energies are single points at those structures, with a free spin and the program's search for lower electronic states, in r²SCAN, r²SCAN+rVV10 and PBEsol at 570 eV, and in HSE06 and DD-PBE0 at 510 eV. (The cutoffs are smooth, and the program's warnings quote their upper ends, 10% higher.) Another method may prefer another site, spin or path than r²SCAN's. DD-PBE0 is PBE0 with 1/ε∞ of exact exchange, here 0.24. A full shell with a wide gap was tested for a magnetic state only in r²SCAN. There is no spin–orbit coupling, and no thermal or zero-point term. A cell's highest filled and lowest empty Kohn–Sham levels are given where they lie at the guest, shifted for its images, which can put them outside the gap.", "cells": "The film is modelled by 6 periodic cells, with no surface, which were chosen from 8 for a low energy and a wide gap. First the learned potential PET-MAD-S 1.6 quenched them from the melt at a median rate of about 80 K/ps, with springs to keep hot anions from pairing. r²SCAN, in an earlier build of our DFT code, then aged each by keeping whichever of over 100 local disturbances lowered it, and r²SCAN+rVV10 relaxed it to zero stress. This record uses 2 of them.", "check_against_measurements": "We found no measured energy of solution or charge level to check these against. Ten ions' bonds in silica, two silicate glasses and As₂Se₃ were a mean of 3.7% from those in X-ray absorption, and mostly too long, which missed our mark of 3%. The measured ions have compensating charges nearby, which these lack, and six are in a glass of another composition.", "known_errors": "Cells scatter by a median 0.14 eV, and in 10 trials another seed's first search moved the stablest energy by a mean of 0.15 eV (each about 6% of a typical one), and at worst by 0.65 eV. In cells four times as large, 9 energies at charge +1 moved by a mean of 0.02 eV (about 1%), 16 at +2 by 0.10 eV (2%), and 10 at higher charges by 0.25 eV (5%), and at worst by 0.53 eV. About a tenth of charged sites have a potential that is centred away from the guest, and can be further off. VASP's r²SCAN, at the same structures, differed from 21 energies of solution by a mean of 0.04 eV (1.5%). A search twice as hard found a site over 0.1 eV lower for 16 of 81 charges, and ended that much higher for 3. Real films have rarer and deeper sites, and other defects, than a few small cells do, and their density may differ.", "film_alone": {"atoms_in_a_cell": {"Hf": 20, "La": 20, "O": 70}, "density_g_per_cm3": 7.73, "r²SCAN_permittivity_at_Γ_as_a_median_of_three_cells": {"static": 21.91, "optical": 4.13}, "gap_at_Γ_eV": {"r²SCAN": 4.1, "r²SCAN+rVV10": 4.03, "PBEsol": 3.6, "HSE06": 5.19, "DD-PBE0": 5.84}}, "definitions": "An energy of solution is that of moving one atom from its own crystal (white (β) Sn, relaxed in each semilocal method on a dense mesh), or from the vacuum, to the lowest site found in a cell. Any electrons go to or from the middle of that method's gap. A real contact sets another Fermi level, and each eV higher adds the charge × 1 eV, so a negative energy needn't mean that the metal dissolves. A charge is the whole cell's, and needn't be the guest's oxidation state. Its images are corrected by Kumagai and Oba's scheme. Charges from 0 to +4 were tried. A learned potential relaxed over 100 starts in a cell, in its voids and its bonds, and at each charge r²SCAN relaxed the lowest few and some others. In cell 1 r²SCAN also started from low sites found there for Ni and Ir. In cell 2 r²SCAN also started from low sites found there for Mo and Ru. The guest replaces no atom, so a slow reaction with the film could end lower. A charge has values only if r²SCAN leaves no loose electron, hole or spin in the film in at least half of the cells, though the film's own bonds may take up or give a pair of electrons. A level under 0 or over the gap lies in a band. Two of the film's atoms count as bonded up to 0.33 Å over their covalent radii's sum, unless both are Si, Ge, B or P and they share two or more N, O or C neighbours. A bond is listed as broken or made only if their distance also changes by over 0.5 Å, and a metal's contacts with metals, Si or Ge aren't listed.", "stablest_charge_at_mid-gap": {"r²SCAN": "+2", "r²SCAN+rVV10": "+2", "PBEsol": "+2", "HSE06": "+2", "DD-PBE0": "+2"}, "its_mean_energy_of_solution_eV": {"from_its_crystal": {"r²SCAN": 0.45, "r²SCAN+rVV10": 0.12, "PBEsol": 0.28}, "from_the_free_atom": {"r²SCAN": -2.68, "r²SCAN+rVV10": -3.27, "PBEsol": -3.28, "HSE06": -2.79, "DD-PBE0": -2.81}}, "references'_moments_μB": {"the_free_atom": 2.0}, "mean_charge_levels_over_the_valence_edge_eV": {"r²SCAN": {"+4/+2": 1.43, "+2/0": 3.02}, "r²SCAN+rVV10": {"+4/+2": 1.41, "+2/0": 3.0}, "PBEsol": {"+4/+2": 1.11, "+2/0": 2.73}, "HSE06": {"+4/+2": 2.14, "+2/0": 3.79}, "DD-PBE0": {"+4/+2": 2.47, "+2/0": 4.12}}, "methods_agree_on": {"the_stablest_charge": true, "the_sign_from_its_crystal": true, "the_sign_from_the_free_atom": true}, "by_charge": {"0": {"mean_from_its_crystal_eV": {"r²SCAN": 2.39, "r²SCAN+rVV10": 2.09, "PBEsol": 2.16}, "mean_from_the_free_atom_eV": {"r²SCAN": -0.73, "r²SCAN+rVV10": -1.3, "PBEsol": -1.41, "HSE06": -0.39, "DD-PBE0": -0.42}, "r²SCAN_lowest_sites": {"cell 1": {"from_its_crystal_eV": 2.33, "film's_bonds_changed": {"broken": {"Hf–O": 2, "La–O": 11}, "made": {"Hf–O": 3, "La–O": 8}}, "neighbours_Å": "O 2.14, O 2.33, La 3.31", "guest's_Bader_charge_e": 0.22, "cell's_moment_μB": 0, "highest_filled_level": {"over_the_film's_valence_edge_eV": 2.15, "share_on_the_guest": 0.43}, "atoms_within_3.6_Å_of_the_guest_xyz": "O 0.37 1.84 -1.02; O -1.88 1.22 0.66; O 2.61 0.16 -0.47; O -2.19 -1.84 0.65; Hf -3.11 -0.28 -0.33; Hf 2.77 -0.26 1.54; La 0.74 2.82 1.34; La 0.54 -3.02 -1.25; Hf 2.36 1.85 -1.66; O -2.70 -0.24 -2.26"}, "cell 2": {"from_its_crystal_eV": 2.46, "film's_bonds_changed": {"broken": {"Hf–O": 2, "La–O": 17}, "made": {"Hf–O": 1, "La–O": 16}}, "neighbours_Å": "O 2.19, O 2.22, O 2.61, Hf 3.08, La 3.42", "guest's_Bader_charge_e": 0.34, "cell's_moment_μB": 0, "highest_filled_level": {"over_the_film's_valence_edge_eV": 2.44, "share_on_the_guest": 0.36}, "atoms_within_3.6_Å_of_the_guest_xyz": "O 0.82 0.55 1.95; O -2.01 -0.95 -0.04; O 1.30 1.43 -1.75; O 2.89 -0.73 -0.36; Hf -0.72 2.08 -2.16; Hf 1.07 -1.36 2.58; O -1.18 0.21 -2.93; O -0.93 -1.85 2.49; Hf 2.53 -0.07 -2.24; La -0.98 3.13 0.94; O -2.42 2.25 -0.85; Hf -2.74 -0.84 1.86; Hf 1.96 -2.82 -0.53; O 1.53 -1.99 -2.39; La -0.92 -2.23 -2.51; O -2.33 1.10 2.50"}}}, "+1": {"mean_from_its_crystal_eV": {"r²SCAN": 1.69, "r²SCAN+rVV10": 1.38, "PBEsol": 1.52}, "mean_from_the_free_atom_eV": {"r²SCAN": -1.44, "r²SCAN+rVV10": -2.01, "PBEsol": -2.04, "HSE06": -1.29, "DD-PBE0": -1.31}, "r²SCAN_lowest_sites": {"cell 1": {"from_its_crystal_eV": 1.59, "charge_correction_in_that_eV": 0.05, "film's_bonds_changed": {"broken": {"Hf–O": 1, "La–O": 9}, "made": {"Hf–O": 1, "La–O": 7}}, "neighbours_Å": "O 2.11, O 2.20, La 3.19", "guest's_Bader_charge_e": 0.78, "cell's_moment_μB": 1.0, "guest's_Hirshfeld_moment_μB": 0.48, "highest_filled_level": {"over_the_film's_valence_edge_eV": 2.54, "share_on_the_guest": 0.46}, "lowest_empty_level": {"over_the_film's_valence_edge_eV": 3.67, "share_on_the_guest": 0.38}, "atoms_within_3.6_Å_of_the_guest_xyz": "O 0.38 1.96 -0.68; O -1.88 0.31 -1.09; O 2.63 0.34 0.08; O -1.99 1.64 1.36; O -2.18 -1.65 1.19; Hf -3.12 -0.03 0.41; La 0.50 -3.05 -0.75; Hf 2.41 1.98 -1.17; La 0.49 2.84 1.74; La -1.00 1.72 -2.77; O 1.44 0.99 2.94; Hf 2.76 -0.17 2.07; O 1.56 1.08 -2.96"}, "cell 2": {"from_its_crystal_eV": 1.79, "charge_correction_in_that_eV": 0.01, "film's_bonds_changed": {"broken": {"Hf–O": 2, "La–O": 16}, "made": {"Hf–O": 1, "La–O": 18}}, "neighbours_Å": "O 2.12, O 2.14, O 2.59, La 3.56", "guest's_Bader_charge_e": 0.79, "cell's_moment_μB": 1.0, "guest's_Hirshfeld_moment_μB": 0.37, "highest_filled_level": {"over_the_film's_valence_edge_eV": 2.02, "share_on_the_guest": 0.37}, "lowest_empty_level": {"over_the_film's_valence_edge_eV": 3.08, "share_on_the_guest": 0.34}, "atoms_within_3.6_Å_of_the_guest_xyz": "O 0.75 0.64 1.88; O -2.00 -0.77 0.04; O 1.24 1.55 -1.67; O 2.80 -0.64 -0.32; Hf 1.05 -1.22 2.71; O -1.18 0.30 -2.93; O -0.94 -1.72 2.54; Hf -0.75 2.20 -2.22; Hf 2.49 0.05 -2.21; O 1.51 -1.89 -2.35; O -2.34 2.28 -0.84; Hf 1.96 -2.74 -0.52; Hf -2.78 -0.71 1.92; La -0.94 -2.16 -2.55; O 1.60 -2.75 1.51; La -1.00 3.28 0.95; O -0.02 -3.52 -0.75"}}}, "+2": {"mean_from_its_crystal_eV": {"r²SCAN": 0.45, "r²SCAN+rVV10": 0.12, "PBEsol": 0.28}, "mean_from_the_free_atom_eV": {"r²SCAN": -2.68, "r²SCAN+rVV10": -3.27, "PBEsol": -3.28, "HSE06": -2.79, "DD-PBE0": -2.81}, "r²SCAN_lowest_sites": {"cell 1": {"from_its_crystal_eV": 0.19, "charge_correction_in_that_eV": 0.24, "film's_bonds_changed": {"broken": {"Hf–O": 1, "La–O": 8}, "made": {"Hf–O": 1, "La–O": 6}}, "neighbours_Å": "O 2.08, O 2.15, O 2.22, O 2.51, La 3.35", "guest's_Bader_charge_e": 1.35, "cell's_moment_μB": 0, "highest_filled_level": {"over_the_film's_valence_edge_eV": 0.29, "share_on_the_guest": 0.37}, "atoms_within_3.6_Å_of_the_guest_xyz": "O 0.60 1.80 -0.86; O -1.51 1.13 1.02; O -1.69 0.12 -1.43; O 1.23 0.63 2.09; O -1.97 -1.84 0.80; O 2.94 0.15 -0.34; Hf -3.00 -0.28 0.01; La 0.83 2.90 1.46; La 0.73 -3.09 -1.08; Hf 2.93 -0.34 1.64; Hf 2.59 1.83 -1.47; La -0.79 1.53 -3.09"}, "cell 2": {"from_its_crystal_eV": 0.71, "charge_correction_in_that_eV": 0.18, "film's_bonds_changed": {"broken": {"La–O": 7}, "made": {"Hf–O": 2, "La–O": 5}}, "neighbours_Å": "O 2.01, O 2.08, O 2.33, O 2.52, La 3.10", "guest's_Bader_charge_e": 1.36, "cell's_moment_μB": 0, "highest_filled_level": {"over_the_film's_valence_edge_eV": 0.35, "share_on_the_guest": 0.34}, "atoms_within_3.6_Å_of_the_guest_xyz": "O 0.52 -1.77 -0.80; O 0.66 0.84 -1.78; O 1.98 0.83 0.91; O -2.14 0.75 -1.10; La -2.30 -0.17 2.08; O -1.71 -2.29 1.31; O -1.57 2.21 1.74; Hf -1.15 1.21 -2.85; La 3.01 1.26 -1.24; O -1.28 -0.85 -3.18; La 2.41 -2.65 0.32"}}}, "+3": {"mean_from_its_crystal_eV": {"r²SCAN": 1.66, "r²SCAN+rVV10": 1.31, "PBEsol": 1.6}, "mean_from_the_free_atom_eV": {"r²SCAN": -1.47, "r²SCAN+rVV10": -2.08, "PBEsol": -1.97, "HSE06": -1.67, "DD-PBE0": -1.68}, "r²SCAN_lowest_sites": {"cell 1": {"from_its_crystal_eV": 1.49, "charge_correction_in_that_eV": 0.61, "film's_bonds_changed": {"broken": {"Hf–O": 1, "La–O": 8}, "made": {"Hf–O": 1, "La–O": 6}}, "neighbours_Å": "O 2.02, O 2.08, O 2.12, O 2.15, La 3.51", "guest's_Bader_charge_e": 1.84, "cell's_moment_μB": 1.0, "guest's_Hirshfeld_moment_μB": 0.4, "highest_filled_level": {"over_the_film's_valence_edge_eV": 0.23, "share_on_the_guest": 0.36}, "lowest_empty_level": {"over_the_film's_valence_edge_eV": 1.41, "share_on_the_guest": 0.39}, "atoms_within_3.6_Å_of_the_guest_xyz": "O 0.65 1.68 -0.92; O -1.52 1.08 0.92; O -1.53 -0.09 -1.47; O 1.11 0.32 1.80; O -1.77 -1.94 0.72; O 2.87 -0.08 -0.45; Hf -2.94 -0.43 -0.05; La 0.93 2.80 1.44; Hf 2.99 -0.50 1.54; Hf 2.66 1.68 -1.55; La 0.81 -3.22 -1.15; La -0.72 1.39 -3.20"}, "cell 2": {"from_its_crystal_eV": 1.83, "charge_correction_in_that_eV": 0.5, "film's_bonds_changed": {"broken": {"La–O": 7}, "made": {"La–O": 5}}, "neighbours_Å": "O 1.97, O 2.03, O 2.12, O 2.19, La 3.19", "guest's_Bader_charge_e": 1.83, "cell's_moment_μB": 1.0, "guest's_Hirshfeld_moment_μB": 0.37, "highest_filled_level": {"over_the_film's_valence_edge_eV": 0.4, "share_on_the_guest": 0.34}, "lowest_empty_level": {"over_the_film's_valence_edge_eV": 1.53, "share_on_the_guest": 0.36}, "atoms_within_3.6_Å_of_the_guest_xyz": "O 0.42 -1.81 -0.66; O 0.70 0.78 -1.74; O -1.87 0.68 -0.74; O 1.82 0.71 0.98; O -1.43 2.08 1.85; La -2.34 -0.21 2.16; O -1.66 -2.32 1.46; Hf -1.22 1.09 -2.76; O -1.30 -0.94 -3.00; La 3.08 1.11 -1.18; La 1.15 -1.33 -3.11; O 2.97 -1.17 -1.63"}}}, "+4": {"mean_from_its_crystal_eV": {"r²SCAN": 1.7, "r²SCAN+rVV10": 1.33, "PBEsol": 1.65}, "mean_from_the_free_atom_eV": {"r²SCAN": -1.43, "r²SCAN+rVV10": -2.06, "PBEsol": -1.92, "HSE06": -1.89, "DD-PBE0": -1.91}, "r²SCAN_lowest_sites": {"cell 1": {"from_its_crystal_eV": 1.71, "charge_correction_in_that_eV": 0.9, "film's_bonds_changed": {"broken": {"Hf–O": 1, "La–O": 4}, "made": {"La–O": 4}}, "neighbours_Å": "O 1.97, O 1.97, O 2.00, O 2.14, O 2.18, La 3.43", "guest's_Bader_charge_e": 2.4, "cell's_moment_μB": 0, "lowest_empty_level": {"over_the_film's_valence_edge_eV": 2.88, "share_on_the_guest": 0.26}, "atoms_within_3.6_Å_of_the_guest_xyz": "O -1.88 -0.09 0.56; O 1.80 0.70 0.42; O -0.23 -1.67 -1.07; O 0.48 -1.17 1.73; O -0.14 1.52 -1.55; Hf 2.43 -0.45 2.21; La 1.21 -3.19 0.12; La -0.82 3.09 1.25; La -2.65 -1.50 -1.66; La 1.24 -1.25 -3.02; O -1.00 -0.54 -3.41"}, "cell 2": {"from_its_crystal_eV": 1.7, "charge_correction_in_that_eV": 0.99, "film's_bonds_changed": {"broken": {"Hf–O": 1, "La–O": 9}, "made": {"Hf–O": 3, "La–O": 8}}, "neighbours_Å": "O 1.99, O 2.03, O 2.04, O 2.06, O 2.09", "guest's_Bader_charge_e": 2.44, "cell's_moment_μB": 0, "lowest_empty_level": {"over_the_film's_valence_edge_eV": 3.12, "share_on_the_guest": 0.23}, "atoms_within_3.6_Å_of_the_guest_xyz": "O -1.66 -0.25 -1.07; O 1.10 -1.48 -0.84; O -0.55 1.18 1.57; O 1.07 1.63 -0.65; O -0.22 -1.57 1.37; La -2.97 0.63 1.10; Hf 0.59 -3.18 0.37; La 2.43 0.05 -2.18; O -2.20 2.31 -0.76; La 0.61 -0.11 3.32; O 2.72 -0.55 2.21; O 0.49 0.85 -3.42"}}}}, "doubts": ["Some of these results are doubtful; see the notes after them."], "notes_on_the_results": {"doubts": ["At charge +4 in cell 2, the film ends 0.08 eV lower in r²SCAN once the guest is taken out again, and that gain isn't counted."]}, "run_times": ["the guest's starting places, by geometry alone, 2 runs: 5 to 6 s each on 4 vCPUs (AMD EPYC 9755).", "relaxations with a learned potential, and not DFT, 20 runs (111 atoms): 4 to 20 s each on one shared H100.", "relaxations at each charge, in r²SCAN at the searches' cutoff, in our DFT code, 2 runs (111 atoms): 162 to 181 s each on one H100.", "relaxations at each charge, in r²SCAN at the searches' cutoff, in our DFT code, 10 runs (111 atoms): 507 to 3,025 s each on 4 vCPUs (AMD EPYC 9755).", "single points in r²SCAN, then r²SCAN+rVV10, then PBEsol, with the search for lower states, in our DFT code, 12 runs (110 to 111 atoms): 203 to 1,016 s each on 8 vCPUs (AMD EPYC 9755, Intel Xeon).", "single points in HSE06, then DD-PBE0, with the search for lower states, in our DFT code, 12 runs (110 to 111 atoms): 18 to 84 s each on one H100.", "relaxations of the film with the guest taken out, in r²SCAN at the searches' cutoff, in our DFT code, 4 runs (110 atoms): 425 to 1,757 s each on 4 vCPUs (AMD EPYC 9755).", "single points in r²SCAN, with the search for lower states, in our DFT code, 4 runs (110 atoms): 359 to 765 s each on 8 vCPUs (AMD EPYC 9755).", "the free atom in r²SCAN, in our DFT code (1 atoms): 185 s on 8 vCPUs (AMD EPYC).", "the free atom in r²SCAN+rVV10, in our DFT code (1 atoms): 380 s on 8 vCPUs (AMD EPYC).", "the free atom in PBEsol, in our DFT code (1 atoms): 100 s on 8 vCPUs (AMD EPYC).", "the free atom in HSE06, in our DFT code (1 atoms): 107 s on 8 vCPUs (AMD EPYC).", "the free atom in DD-PBE0, in our DFT code (1 atoms): 136 s on 8 vCPUs (AMD EPYC).", "the guest's own crystal, relaxed in r²SCAN, in our DFT code (4 atoms): 27 s on 8 vCPUs (AMD EPYC).", "the guest's own crystal, relaxed in r²SCAN+rVV10, in our DFT code (4 atoms): 42 s on 8 vCPUs (AMD EPYC).", "the guest's own crystal, relaxed in PBEsol, in our DFT code (4 atoms): 17 s on 8 vCPUs (AMD EPYC)."]}